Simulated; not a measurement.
{"formula": "SrNi3Pd4O12", "space_group": "Im-3", "property": "magnetocrystalline anisotropy and orbital moments", "method": {"name": "r²SCAN with spin–orbit coupling, by second variation with a local stand-in for r²SCAN's exchange–correlation kernel in the spins' response", "program": "dft", "known_error": "On 20 ferromagnetic metals in our tests, given their measured structures and orders, it had the measured easy direction for 15 and the anisotropy constant within a factor of two for 10, but another order can reverse its sign."}, "notes": ["These values belong to the calculated collinear order, which may well not be the real one, and another order would have others.", "The finest k-mesh has 216 points, with 122 empty bands and a smearing of 0.1 eV.", "By its cubic symmetry the crystal has no anisotropy of second order.", "The remaining notes are on the crystal's structure and ground state.", "r²SCAN+U can choose the wrong magnetic order, or give one to a crystal that really has none."], "caution": "The crystal's structure or ground state is in some doubt; see the notes after the results.", "structure": {"cell": {"a": 7.52}, "sites": [["Sr", "2a", 0, 0, 0], ["Ni", "6b", 0, 0.5, 0.5], ["Pd", "8c", 0.25, 0.25, 0.25], ["O", "24g", 0, 0.1783, 0.3123]], "relaxed_in": "r²SCAN+U (U = 2.4 eV on Ni)", "starting_structure": "a calculated one from the Open Quantum Materials Database"}, "values": {"anisotropy_constant_MJ_per_m3": null}, "ground_state": {"method": "r²SCAN+U", "program": "dft", "energy_above_hull_meV_per_atom": 96, "magnetic_order": "ferromagnetic", "kind_of_order_is_decided_in_this_method": false}, "notes_on_the_results": {"notes": ["None of the figures below is given as a value, since it is an oxide or a halide that comes out as a metal, which is often false and then spoils the anisotropy.", "Spin–orbit coupling is added to the collinear state by second variation. In r²SCAN the spin moments within atomic spheres are Ni 1.36, Pd 0.14, O 0.04 μB. This calculation leaves out the U, so its moments and gap differ from the ground state's. The net spin moment gives μ₀M = 0.30 T.", "Orbital moments within atomic spheres, in second variation, with the spins along a, and positive where parallel to the atom's spin: Ni 0.074; Pd 0.013 μB.", "The remaining notes are on the crystal's structure and ground state.", "The magnetic order is undecided, since the lowest states are too close to rank with confidence.", "The crystal comes out as a metal with its U, which suits insulators: a U favours moments, and an order of charges or orbitals that would open a gap can be missed."]}, "run_times": {"this_property": ["r²SCAN single point with force-theorem magnetic anisotropy (20 atoms, 6×6×6 k-mesh, spin-polarised): 35 s on 16 vCPUs (AMD EPYC)."]}}